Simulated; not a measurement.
{"formula": "MgZrNi2Bi2", "space_group": "I-42d", "property": "surface energy and band edges", "of": {"face": "(0 0 1)", "termination": "half a plane of Ni, with MgZrBi2 at 1.55 Å beneath it as cut"}, "method": {"name": "r²SCAN on a slab, with HSE06 for the band edges that are marked so", "program": "dft", "known_error": "In our tests on ten faces, ionisation energies were on average 0.4 eV off in HSE06 and 0.8 in r²SCAN, and up to 1.1 and 1.7 too low (MgO), and seven faces' affinities 0.3 and 0.4 eV off on average, and up to 0.9 and 1.2; the surface energy is untested."}, "notes": ["The slab has no spin, so any moment that Ni would take up at the face is left out.", "The band edges are the crystal's own, and leave out the face's states in the gap.", "The cut leaves half of one plane on each side, and a face that ends in a whole plane can have very different values.", "The cut breaks 10.3 Ni–Bi (2.68 to 2.71 Å), 5.2 Mg–Bi (3.04 Å), 5.2 Zr–Bi (3.17 Å) and 5.2 Zr–Ni (2.64 Å) bonds per nm², besides 5.2 Mg–Ni (2.75 Å) contacts, for the two new faces together.", "The slab is bare and stoichiometric. A learned potential (PET-OMat) chose its cut and starting positions, from which r²SCAN relaxed it, with its middle held. A reconstruction may have been missed.", "The remaining notes are on the crystal's structure and ground state.", "Without spin–orbit coupling, the gap in r²SCAN of a compound of Pb, Bi or Po can be far wider than the real one, as it is in PbTe and Bi₂Te₃."], "structure": {"cell": {"a": 6.218, "c": 12.434}, "sites": [["Mg", "4a", 0, 0, 0], ["Zr", "4b", 0, 0, 0.5], ["Ni", "8d", 0.2651, 0.25, 0.125], ["Bi", "8c", 0, 0, 0.2447]], "relaxed_in": "r²SCAN", "starting_structure": "a calculated one from the Open Quantum Materials Database", "slab": {"atoms": 36, "thickness_A": 18.7, "surface_cell": {"a": 6.22, "b": 6.22, "gamma": 90.0}}}, "values": {"surface_energy_J_per_m2": 1.26, "ionisation_energy_eV": 3.7, "electron_affinity_eV": 3.42, "ionisation_energy_hse06_eV": 3.7, "electron_affinity_hse06_eV": 3.39, "gap_at_face_eV": 0.12, "empty_surface_states_below_conduction_bottom_eV": 0.16, "tensile_surface_stress_averaged_over_directions_N_per_m": 0.2, "outer_atoms_move_out_from_slab_middle_A": {"Ni": -0.4}}, "ground_state": {"method": "r²SCAN", "program": "dft", "energy_above_hull_meV_per_atom": 0, "magnetic_order": "none"}, "notes_on_the_results": {"notes": ["The values leave out spin–orbit coupling, which takes the crystal's gap from 0.28 to 0.28 eV, and can move both band edges.", "Another cut of this face gives 1.37 J/m², as the mean of its two sides."]}, "run_times": {"this_property": ["The learned potential PET-OMat, first guess at the structure, which DFT may not use (12 atoms): 7 s on 4 vCPUs (Intel Xeon).", "The learned potential PET-OMat, screening and relaxations of candidate slabs, 4 runs (at most 128 atoms): from 26 s (1 face) to 4.7 min (12 faces) on 16 vCPUs, summing to 6.9 min.", "r²SCAN relaxation in a fixed cell, 13 runs (cell with vacuum): from 21 s (24 atoms, 16 k-points, 5 steps) to 3.6 min (72 atoms, 18 k-points, 5 steps) on 16 vCPUs (AMD EPYC), summing to 14 min.", "r²SCAN single point, 20 runs: from 16 s (36 atoms, 9 k-points, cell with vacuum) to 3.1 min (72 atoms, 36 k-points, cell with vacuum) on 16 vCPUs (AMD EPYC), summing to 22 min.", "r²SCAN single point, 5 runs: from 18 s (12 atoms, 128 k-points) to 47 s (12 atoms, 140 k-points) on 4 vCPUs (AMD EPYC), summing to 2.7 min.", "r²SCAN single point with band energies, 4 runs (cell with vacuum): from 40 s (36 atoms, 25 k-points, bands at 16 k-points) to 4.5 min (72 atoms, 36 k-points, bands at 14 k-points) on 16 vCPUs (AMD EPYC), summing to 9.8 min.", "r²SCAN single point with band energies (12 atoms, 75 k-points, bands at 1 k-point): 12 s on 4 vCPUs (AMD EPYC).", "HSE06 single point, 6 runs: from 29 s (12 atoms, 75 k-points) to 7.5 min (48 atoms, 8 k-points, cell with vacuum) on 16 vCPUs (AMD EPYC), summing to 15 min.", "HSE06 single point with band energies, 2 runs (12 atoms, 75 k-points, bands at 3 k-points): 71 to 90 s each on 16 vCPUs (AMD EPYC).", "Together these used 19 vCPU-hours.", "These runs were for 5 cuts of its faces together."]}}